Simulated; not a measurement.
{"formula": "AgZnGaSe3", "space_group": "Cm", "property": "dielectric response", "method": {"name": "r²SCAN perturbation theory for the field, and r²SCAN+rVV10 finite displacements for the vibrations, at 0 K", "program": "dft"}, "notes": ["In our tests on crystals that have gaps under 1.5 eV and no Pb or Bi, the electronic permittivity was up to 40% off.", "The indices and the reflectance, at normal incidence, hold well below the gap and above the vibrations, and the polarisability is by Clausius and Mossotti's relation. A single permittivity is a mean over directions, and the single index and the reflectance follow from the mean electronic permittivity. The principal indices are listed lowest first, and the birefringence is their spread.", "Tensors have x along a and y in the plane of a and b, and a Born tensor is that of the atom at its site's listed position, with a row for each direction of the field. An element's sites are numbered in the structure's order.", "The listed frequencies are harmonic, at Γ and transverse, with each degenerate set given once. Stability away from Γ wasn't calculated.", "The static permittivity is for a cell that keeps its shape, so it leaves out any part from a piezoelectric strain.", "The remaining notes are on the crystal's structure and ground state.", "r²SCAN+rVV10 puts Cu's and Ag's filled d levels too high, so such a compound's gap is typically 0.6 to 1.1 eV too narrow, and can close."], "caution": "Some of these results are doubtful; see the notes after them.", "values": {"static_permittivity": 10.3, "electronic_permittivity": 7.48, "ionic_permittivity": 2.79, "refractive_index": 2.74, "principal_refractive_indices": [2.725, 2.737, 2.743], "birefringence": 0.019, "reflectance_below_the_gap": 0.216, "electronic_polarisability_Å3_per_formula_unit": 23.3, "static_permittivity_tensor": [[9.84, 0, 0.08], [0, 10.8, 0], [0.08, 0, 10.1]], "electronic_permittivity_tensor": [[7.43, 0, -0.02], [0, 7.49, 0], [-0.02, 0, 7.52]], "born_charges_e": [{"site": "Ag", "mean": 1.11, "tensor": [[1.05, 0, -0.06], [0, 1.11, 0], [-0.01, 0, 1.18]]}, {"site": "Zn", "mean": 2.13, "tensor": [[2.2, 0, -0.2], [0, 2.02, 0], [0.17, 0, 2.17]]}, {"site": "Ga", "mean": 2.66, "tensor": [[2.65, 0, 0.22], [0, 2.91, 0], [0.01, 0, 2.43]]}, {"site": "Se1", "mean": -2.08, "tensor": [[-1.33, 0, -0.05], [0, -2.69, 0], [-0.11, 0, -2.22]]}, {"site": "Se2", "mean": -1.84, "tensor": [[-2.32, 0, -0.34], [0, -1.33, 0], [-0.39, 0, -1.88]]}, {"site": "Se3", "mean": -1.98, "tensor": [[-2.24, 0, 0.43], [0, -2.03, 0], [0.31, 0, -1.67]]}], "infrared_active_frequencies_cm-1": [32, 67, 69, 78, 139, 144, 146, 158, 193, 203, 204, 214, 224, 248, 271], "permittivity_that_each_adds": [0.0, 0.01, 0.0, 0.01, 0.21, 0.27, 0.12, 0.1, 0.22, 0.12, 0.61, 0.23, 0.38, 0.22, 0.28], "other_optical_frequencies_cm-1": [], "highest_polar_longitudinal_frequency_cm-1": 289}, "structure": {"cell": {"a": 13.524, "b": 3.984, "c": 5.9, "beta": 116.03}, "sites": [["Ag", "2a", 0, 0, 0], ["Zn", "2a", 0.3318, 0, 0.345], ["Ga", "2a", 0.6635, 0, 0.6589], ["Se", "2a", 0.1752, 0, 0.9169], ["Se", "2a", 0.4972, 0, 0.2873], ["Se", "2a", 0.8212, 0, 0.5713]], "relaxed_in": "r²SCAN+rVV10", "starting_structure": "a calculated one, made by putting other elements into a structure from the Materials Project or the Crystallography Open Database and relaxing it with the learned potential PET-OMat"}, "ground_state": {"method": "r²SCAN+rVV10", "program": "dft", "energy_above_hull_meV_per_atom": 21, "magnetic_order": "none"}, "notes_on_the_results": {"notes": ["The least direct gap is only 0.59 eV in r²SCAN, whose gaps are usually too narrow, so the electronic permittivity and the figures that follow from it may be too large. In our tests r²SCAN's ε∞ was 7% above measurement in GaAs, but 29% in Cu₂O, whose band edge has d states.", "Of the 2.79 that the ions add to the mean permittivity, 0.61 comes from the vibration at 204 cm⁻¹ (kinetic energy 53% Se and 46% Ga), 0.38 from that at 224 cm⁻¹ (48% Zn and 44% Se) and 0.28 from that at 271 cm⁻¹ (53% Ga and 46% Se). The lowest vibration that adds 0.1 or more is at 139 cm⁻¹ (37% Se, 28% Zn, 25% Ag and 10% Ga), and adds 0.21. The polar vibrations' mean frequency, weighted by what each adds and taken over inverse squares, is 190 cm⁻¹. That leaves out those under 139 cm⁻¹, which together add only 0.02.", "The lowest optical vibration's kinetic energy is 47% Ag, 33% Se and 13% Zn, and the highest one's 53% Ga and 46% Se."], "on_the_method": {"known_error": "In our tests against measurements, in r²SCAN, electronic permittivities over 5, in transition metals' compounds, were typically 16% too high (12 crystals), and static ones under 20 in those compounds were 13% off (10, mostly measured at room temperature)."}}, "run_times": {"this_property": ["r²SCAN+rVV10 finite-difference Γ-point phonons with their ground state (6 atoms, 315 k-points): 1.9 min on 16 vCPUs (AMD EPYC).", "r²SCAN DFPT permittivity and Born charges with their ground state (6 atoms, 315 k-points, further k-points of its own for the field's response): 45 s on 16 vCPUs (AMD EPYC).", "Together these used 42 vCPU-minutes."]}}